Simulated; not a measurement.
{"formula": "FeSn2", "space_group": "I4/mcm", "property": "Raman spectrum", "method": {"name": "harmonic modes at Γ, from force constants by displacements in r²SCAN", "program": "The DFT code, with our own scripts for the modes and their symmetries", "known_error": "In our tests on 8 metals, half of 23 measured Raman lines were met within 2.1%, but three were 13 to 15% off."}, "notes": ["The lines' areas aren't calculated.", "Scattering by magnons is left out.", "The k-points can move a metal's low modes far: in our tests a denser mesh raised one by half in one metal, and made a large imaginary one real in another.", "The values leave out spin–orbit coupling.", "The remaining notes are on the crystal's structure and ground state.", "r²SCAN puts the magnetic metals Cr, Fe and Co too low in energy beside many of their compounds, so one that has been made can seem unstable, most of all where that element is among its competing phases. r²SCAN puts grey tin, the reference for Sn, about 0.1 eV per atom too far below white tin, the metal (against the real difference in Mehl et al., arXiv:2010.07168). So a metal's formation energy can be about 0.1 eV too high for each Sn atom, as our fit to measured intermetallics also finds, with a wide scatter. That changes its energy above the hull only where elemental Sn is a competing phase.", "r²SCAN can give a metal moments that are too large, or that the real one lacks, and can choose the wrong order."], "caution": "Some of these results are doubtful; see the notes after them.", "structure": {"cell": {"a": 6.589, "c": 5.311}, "sites": [["Fe", "4a", 0, 0, 0.25], ["Sn", "8h", 0.1611, 0.6611, 0]], "relaxed_in": "r²SCAN", "starting_structure": "a measured one from the Crystallography Open Database"}, "values": {"lines_allowed_by_symmetry": 5, "strongest_line_cm-1": null, "strongest_line_percent_of_area": null, "strongest_line_efficiency_1e-9_per_cm_per_sr": null, "total_efficiency_1e-9_per_cm_per_sr": null, "lines": [{"frequency_cm-1": 119, "symmetry": "B1g", "kinetic_energy_and_motion": "Sn 100%"}, {"frequency_cm-1": 135, "symmetry": "Eg", "kinetic_energy_and_motion": "Sn 97%"}, {"frequency_cm-1": 148, "symmetry": "A1g", "kinetic_energy_and_motion": "Sn 100%"}, {"frequency_cm-1": 153, "symmetry": "B2g", "kinetic_energy_and_motion": "Sn 100%"}, {"frequency_cm-1": 198, "symmetry": "Eg", "kinetic_energy_and_motion": "Fe 97%"}], "optical_modes_by_where_symmetry_allows_them": {"Raman": "A1g + B1g + B2g + 2Eg", "infrared": "A2u + 2Eu", "neither Raman nor infrared": "2A2g + B1u"}}, "ground_state": {"method": "r²SCAN", "program": "dft", "energy_above_hull_meV_per_atom": 124, "magnetic_order": "antiferromagnetic"}, "notes_on_the_results": {"notes": ["In r²SCAN the crystal has no gap, so any laser would be in resonance.", "A separate calculation of its harmonic spectrum, by frozen waves, found no imaginary mode at its own wavevectors."]}, "run_times": {"this_property": ["r²SCAN finite-difference Γ-point phonons with their ground state (12 atoms, 384 k-points, spin-polarised): 9.1 min on 16 vCPUs (AMD EPYC)."]}}